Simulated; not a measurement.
{"formula": "Pd2RhSi", "space_group": "Fmmm", "property": "optical response and colour of a metal", "method": {"name": "r²SCAN", "program": "dft", "known_error": "In our tests on 21 metals, its reflectance near 633 nm missed the measured one by 4 percentage points in the median, but by 19 to 28 in copper, TiN and AuAl₂, and in an earlier test by 38 in VN."}, "notes": ["The spectrum is that of independent particles, without local fields or spin–orbit coupling. The free electrons' damping isn't calculated, but taken as 0.1 eV. The transitions between bands are smeared by 0.1 eV, and their lifetimes, which would smooth peaks and dips, are left out.", "A reflectance is a flat surface's at normal incidence, and the colour is that of its mirror reflection in daylight. They and ε are means over polarisations. The film is free-standing and has that mean ε, and the sunlight is AM1.5G. The sphere is far smaller than the wavelength, and a value for a range is a mean over photon energy.", "The lowest plasmon is taken as the first energy at which ε₁ rises through zero with an ε₂ under 2, or under 5 if that zero is sharp. The strongest peak of energy loss can lie far higher. Over 8 eV ε₁ often grazes zero, so the plasmon can be many eV wide, and another zero could have counted. Its energy hasn't been tested against measurement."], "values": {"unscreened_plasma_energy_of_free_electrons_eV": 3.76, "least_unscreened_plasma_energy_over_polarisations_eV": 3.55, "polarisation_of_plasmon_and_onset": "none, as they are those of the mean ε", "lowest_plasmon_eV": 16.76, "interband_onset_eV": null, "reflectance_percent": {"450 nm": 58, "550 nm": 59, "633 nm": 60, "650 nm": 60}, "permittivity_at_633_nm": {"ε1": -1.9, "ε2": 27}, "interband_ε2": {"0.5 eV": 65, "0.75 eV": 42, "1 eV": 36, "1.25 eV": 33, "1.5 eV": 33, "2 eV": 27, "3 eV": 14, "5 eV": 7.2}, "plasmonic_quality_−ε1/ε2_at_633_nm": 0.07, "colour_CIELAB": {"L*": 82, "a*": -1, "b*": 1, "C*": 2}, "sunlight_absorbed_by_an_opaque_piece_percent": 39, "daylight_through_a_10_nm_film_percent": 17, "width_of_hyperbolic_range_eV": 0.0, "absorption_of_a_small_sphere_in_water_um2_per_um3": {"400 to 700 nm": 14, "700 to 1350 nm": 4.1}, "mean_interband_ε2_from_800_to_2500_nm": 39}, "structure": {"cell": {"a": 7.486, "b": 7.682, "c": 7.789}, "sites": [["Pd", "8f", 0.25, 0.25, 0.25], ["Pd", "8h", 0, 0.1818, 0], ["Rh", "8g", 0.3178, 0, 0], ["Si", "8i", 0, 0, 0.2543]], "relaxed_in": "r²SCAN", "starting_structure": "a calculated one from the Alexandria database"}, "ground_state": {"method": "r²SCAN", "program": "dft", "energy_above_hull_meV_per_atom": 102, "magnetic_order": "none"}, "notes_on_the_results": {"notes": ["The free electrons' plasma energy is 3.76 eV (3.8 along a, 3.9 along b and 3.6 along c). The mean ε₁ first rises through zero at 0.89 eV, but with an ε₂ of 37 that is too damped to count as a plasmon. The lowest zero that is sharp, or has little loss, is the plasmon at 16.76 eV.", "The mean ε₂ of the transitions between bands is already over 1 at 0.3 eV, the lowest energy that is looked at, so no onset is given. A clear window, in which it stays under 1 just above the plasmon, is looked for only where the plasmon lies under 5 eV.", "At 633 nm, by axis, ε is 0.34 + 27i along a, −2.8 + 27i along b and −3.1 + 29i along c. Depending on the polarisation, it reflects 58% along a, 60% along b and 61% along c, a contrast of 3 points.", "The absorption of a small sphere of it in water has no strong, clear peak between 0.5 and 5 eV, but rises to 69 μm² per μm³ by 5 eV. The sphere's plasmon needs ε₁ near −3.5 and a small ε₂.", "From 1.54 eV to 1.98 eV, ε₁ is negative for one polarisation and positive for another, and that is the widest of several such stretches. But to count as hyperbolic it has to be larger in size than ε₂ in both, and no such range is 0.05 eV wide. Within that stretch it comes nearest at 1.84 eV, where ε is 2.7 + 27i along a, −1.8 + 27i along b and −3.2 + 33i along c."]}, "run_times": {"this_property": ["r²SCAN single point with independent-particle optics (8 atoms, 8×8×8 k-mesh, 124 bands, k·p interpolation between the k-points): 2.8 min on 4 vCPUs (Intel Xeon)."]}}